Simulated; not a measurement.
{"formula": "NaIO4", "space_group": "I4_1/a", "property": "effective masses", "method": {"name": "r²SCAN without spin–orbit coupling or phonons, as the bare bands' conductivity masses, averaged over each edge's carriers at 300 K", "program": "The DFT code and BoltzTraP2 26.3.1", "known_error": "We have no test on bands as narrow as its holes', whose masses depend strongly on the functional, and whose real carriers often hop as small polarons, while in our tests the electrons' masses of 12 semiconductors were 8% off HSE06's."}, "notes": ["A carrier's mass is the harmonic mean over directions.", "The distance to the next band is the least at one k-point, among the states within 0.1 eV of the edge.", "Coordinates of k are in the reciprocal axes of the conventional cell.", "The remaining notes are on the crystal's structure and ground state.", "The gap in r²SCAN is typically 20 to 30% too narrow, by our tests."], "values": {"electron_mass_mₑ": 0.59, "electron_masses_by_direction_mₑ": {"in the ab plane": 0.58, "along c": 0.59}, "electron_density_of_states_mass_mₑ": 0.57, "effective_density_of_conduction_states_at_300_K_per_cm3": 1.1e+19, "conduction_bottom_at": "Γ", "distance_to_the_next_conduction_band_eV": 1.72, "hole_mass_mₑ": 8.8, "hole_masses_by_direction_mₑ": {"in the ab plane": 6.9, "along c": 20}, "hole_density_of_states_mass_mₑ": 22, "effective_density_of_valence_states_at_300_K_per_cm3": 2.6e+21, "valence_top_at": "zone-boundary point k = (0, 0, 1)", "distance_to_the_next_valence_band_eV": 0.0}, "structure": {"origin_choice": 2, "cell": {"a": 5.32, "c": 11.828}, "sites": [["Na", "4a", 0, 0.25, 0.125], ["I", "4b", 0, 0.25, 0.625], ["O", "16f", 0.1519, 0.0138, 0.7066]], "relaxed_in": "r²SCAN", "starting_structure": "a measured one from the Crystallography Open Database"}, "ground_state": {"method": "r²SCAN", "program": "dft", "energy_above_hull_meV_per_atom": 111, "magnetic_order": "none"}, "notes_on_the_results": {"notes": ["Two bands meet at the valence top."]}, "run_times": {"this_property": ["r²SCAN single point with band energies, 3 runs (12 atoms, 75 k-points): from 7 s (bands at 1 k-point) to 15 s (bands at 98 k-points) on 4 vCPUs (AMD EPYC), summing to 35 s.", "r²SCAN single point with band energies, 3 runs (12 atoms, 75 k-points): from 11 s (bands at 294 k-points) to 13 s (bands at 320 k-points) on 16 vCPUs (AMD EPYC), summing to 36 s.", "BoltzTraP2, band interpolation and Boltzmann transport (12 atoms, 7 bands, 423 irreducible k-points): 6 s on 4 vCPUs (AMD EPYC).", "Together these used 12 vCPU-minutes."]}}